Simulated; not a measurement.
{"formula": "BaCr4S7", "space_group": "P2_1/c", "property": "a calculation that gave no result", "of": {"calculation": "the electrons' response", "settings": {"functional": "hse06"}}, "method": {"name": "the electrons' response in HSE06, for the crystal as relaxed in r²SCAN", "program": "dft"}, "notes": ["The remaining notes are on the crystal's structure and ground state.", "r²SCAN can choose the wrong magnetic order, or give one to a crystal that really has none."], "caution": "The crystal's structure or ground state is in some doubt; see the notes after the results.", "structure": {"cell": {"a": 6.79, "b": 22.885, "c": 5.943, "beta": 89.97}, "sites": [["Ba", "4e", 0.1281, 0.1721, 0.1068], ["Cr", "4e", 0.1279, 0.5005, 0.2317], ["Cr", "4e", 0.3688, 0.7494, 0.1184], ["Cr", "4e", 0.3706, 0.6274, 0.7412], ["Cr", "4e", 0.3751, 0.0076, 0.2558], ["S", "4e", 0.1196, 0.062, 0.4168], ["S", "4e", 0.1279, 0.5555, 0.5866], ["S", "4e", 0.1365, 0.7005, 0.865], ["S", "4e", 0.3725, 0.5605, 0.0606], ["S", "4e", 0.3684, 0.6695, 0.3787], ["S", "4e", 0.3792, 0.0596, 0.9047], ["S", "4e", 0.3987, 0.2009, 0.6353]], "relaxed_in": "r²SCAN", "starting_structure": "a calculated one from the Materials Project"}, "ground_state": {"method": "r²SCAN", "program": "dft", "energy_above_hull_meV_per_atom": 8, "magnetic_order": "antiferromagnetic"}, "notes_on_the_results": {"notes": ["This cell's response would need more memory than we allow.", "The remaining notes are on the crystal's structure and ground state.", "Without a U, the gap in r²SCAN of a compound with moments on an open d shell can be several times too narrow."]}, "run_times": {"this_calculation": ["HSE06 single point (96 atoms, 6 k-points, spin-polarised): 13 min on 16 vCPUs (Intel Xeon).", "HSE06 DFPT permittivity and Born charges with their ground state, out of memory (96 atoms, 6 k-points, spin-polarised): 71 min on 32 vCPUs (AMD EPYC).", "Together these used 41 vCPU-hours."]}}